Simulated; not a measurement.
{"formula": "Zr2Pt2AlSb", "space_group": "I-42d", "property": "piezoelectric response", "method": {"name": "r²SCAN, from the Berry phases and stresses of strained cells, the Born charges and the vibrations at Γ, at 0 K", "program": "dft", "known_error": "In our tests of r²SCAN on three crystals like wurtzite, d₃₃ was 2 to 20% from the measured one, and a soft crystal's coefficients, or those whose electrons' and atoms' parts largely cancel, can be much further off."}, "notes": ["The coefficients are the independent ones of one domain, in Voigt's notation, with x along a and y in the plane of a and b. e is for a held strain, and d for a free crystal. Both change sign in the inverted crystal.", "The values leave out spin–orbit coupling.", "The remaining notes are on the crystal's structure and ground state.", "In an intermetallic compound, boride, carbide or silicide of a transition metal, the gap in r²SCAN can be too wide as well as too narrow.", "With spin–orbit coupling a gap in r²SCAN is usually too narrow, so it needn't be nearer the real one than the gap without."], "values": {"largest_longitudinal_e_C_per_m2": 0.24, "largest_longitudinal_d_pC_per_N": 1.6, "largest_shear_d_pC_per_N": 2.9, "size_of_hydrostatic_d_pC_per_N": 0.0, "largest_longitudinal_g_mV_m_per_N": 8.9, "largest_thickness_coupling_k2_percent": 0.1, "largest_shear_thickness_coupling_k2_percent": 0.4, "largest_clamped_film_e31f_C_per_m2": 0.23, "largest_harvesting_figure_GPa": 0.3, "e_C_per_m2": {"e14": -0.22, "e36": -0.18}, "d_pC_per_N": {"d14": -2.9, "d36": -2.4}, "elastic_constants_GPa": {"C11": 223, "C12": 107, "C13": 105, "C33": 220, "C44": 74.3, "C66": 73.8}}, "structure": {"cell": {"a": 6.3, "c": 12.602}, "sites": [["Zr", "8c", 0, 0, 0.2459], ["Pt", "8d", 0.2382, 0.25, 0.125], ["Al", "4a", 0, 0, 0], ["Sb", "4b", 0, 0, 0.5]], "relaxed_in": "r²SCAN", "starting_structure": "a calculated one from the Open Quantum Materials Database"}, "ground_state": {"method": "r²SCAN", "program": "dft", "energy_above_hull_meV_per_atom": 0, "magnetic_order": "none"}, "notes_on_the_results": {"notes": ["The longitudinal e is largest in size along (x, y, z) = (0.58, 0.58, 0.58), at −0.24 C/m². Of that, +0.18 comes from the electrons with the atoms held, and −0.42 from the atoms' shifts, to which the vibration at 194 cm⁻¹ (63% Zr and 31% Pt, by kinetic energy) gives −0.23.", "A plate's most nearly longitudinal thickness vibration has a coupling k² of up to 0.1%, with the plate's normal along (x, y, z) = (0.58, 0.58, 0.58). Along it, the static permittivity with the cell held is 20.2, and the stiffness against stretching is 244 GPa. A shear thickness vibration's k² is up to 0.4%, with the normal along the lattice's [110]. Its motion is along (x, y, z) = (0.00, 0.00, 1.00), with an e of 0.22 C/m² in size and a stiffness at zero field of 74.3 GPa. The static permittivity along that normal is 20.2.", "In a film that its substrate holds in the plane, the transverse coefficient e₃₁,f, which is the charge on its faces for a stretch in the plane, is up to 0.23 C/m² in size, with the film's normal along (x, y, z) = (0.47, 0.73, 0.49). With that normal, e₃₁,f is +0.23 C/m² for a stretch along (x, y, z) = (−0.67, −0.06, 0.74), against +0.13 for one across that. Of the +0.23, −0.17 comes from the electrons with the atoms held, and +0.40 from the atoms' shifts, to which the vibration at 214 cm⁻¹ (72% Zr and 16% Sb, by kinetic energy) gives +0.22. The harvesting figure e₃₁,f²/ε is up to 0.30 GPa, with the normal along (x, y, z) = (0.47, 0.73, 0.49), where the film's relative permittivity is 20.3.", "In size, the largest longitudinal d is 1.6 pC/N, along (x, y, z) = (0.58, 0.58, 0.58). The largest voltage coefficient g of a plate with electrodes on its faces, which is d over the free crystal's permittivity, both along its normal, is 8.9 mV m/N, along (x, y, z) = (0.58, 0.58, 0.58). The largest shear coefficient of any cut is 2.9 pC/N in size, with the field along a, and the shear in the plane normal to the field. The crystal isn't polar, so an equal pressure on all sides gives no polarisation."]}, "run_times": {"this_property": ["r²SCAN DFPT Γ-point phonons, permittivity and Born charges with their ground state (12 atoms, 5×5×5 k-mesh, further k-points of its own for the field's response): 52 s on 16 vCPUs (AMD EPYC).", "r²SCAN single point with Berry-phase polarisation, 3 runs (12 atoms, 6×6×6 k-mesh): 25 to 36 s each on 4 vCPUs (AMD EPYC), summing to 89 s.", "r²SCAN single point with Berry-phase polarisation, 2 runs (12 atoms, 6×6×6 k-mesh): 16 to 17 s each on 16 vCPUs (AMD EPYC).", "Together these used 29 vCPU-minutes."]}}